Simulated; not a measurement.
{"title": "On α-AlF₃(01-12) at its fivefold site, one Al atom takes 2 CO", "sort": "ligand addition", "process": "A model of a step in thermal atomic layer etching. Materials and reagents are varied systematically, so this pair needn't be a known or workable etch.", "surface": "α-AlF₃(01-12) at its fivefold site. The reacting atom is one of the top Al atoms, chosen for its low coordination. It starts with 5 F as neighbours, of which no F is terminal.", "notation": "Each energy is that of its equation's right side less the left, so it's negative where energy is released. What isn't in square brackets is a gas.", "series": [{"series": "On fluorides and fluorinated surfaces, a metal atom takes 2 CO", "what_changes": "the surface", "here": "α-AlF₃(01-12) at its fivefold site"}, {"series": "On surfaces of AlF₃, a metal atom takes 2 CO", "what_changes": "the face or the site", "here": "α-AlF₃(01-12) at its fivefold site"}, {"series": "On the fivefold site of the (01-12) face of a trifluoride of corner-sharing octahedra, a metal atom takes 2 CO", "what_changes": "the compound", "here": "AlF₃"}, {"series": "On α-AlF₃(01-12) at its fivefold site, one Al atom takes 2 of a neutral base", "what_changes": "the ligand", "here": "CO"}, {"series": "On α-AlF₃(01-12) at its fivefold site, one Al atom takes one CO after another", "what_changes": "their number", "here": 2}], "method": {"slab": "The slab was cut from the crystal, at r²SCAN+rVV10's lattice, as a stoichiometric and nonpolar one whose ending the learned potential PET-MAD chose. Both its sides were relaxed in r²SCAN+rVV10 before its lowest atoms were held. For this record DFT relaxed all but the 56 held atoms of the slab's 192 (Al₄₈F₁₄₄), in a periodic cell of 13.87 by 13.87 Å at 88° (1.92 nm²) that is 30 Å high.", "dft": "Plane-wave PAW DFT in our DFT code, with a cutoff of 570 eV (around which the plane waves fade out), the Γ point alone, Gaussian smearing of 0.02 eV and a dipole correction. Each gas is one molecule in a box, at the same cutoff. Structures were converged on r²SCAN+rVV10's own forces, to 0.03 eV/Å unless a doubt says otherwise, by our optimiser, in which a learned potential only chooses the next point. Each energy is then a single point with a search for lower electronic states, magnetic ones included. The values in HSE06-D3(BJ), rev-vdW-DF2, RPBE and ωB97M-V are such single points on r²SCAN+rVV10's structures, and not those methods' own minima or saddles. RPBE has no dispersion term, so can put a state that dispersion binds, as it does a large adsorbed molecule, far too high.", "search": "Each changed surface was searched with the potential PET-MAD-S 1.6, learned from r²SCAN without spin, with D3(BJ) added, in 144 to 576 relaxations from random starts, short hot dynamics, ligands placed anew and hops of anions. Only forms in which every ligand is whole and bonded to the reacting atom, and no other metal atom has moved by over 1.6 Å, were counted. Those counts include a deeper search, from new starts and with more moves of anions, for the surface with 2 CO on its Al atom and the surface without its Al atom and 3 F. The vacancy was also searched without the limit on moves. More starts were then made from these states' forms and their relatives' (with other ligands, or more or fewer, on this slab or a like one), and most were first relaxed and ranked with a second learned potential. Such a start led DFT to the given form of [the surface without its Al atom and 3 F, with its other metal atoms free to change sites]. This record's counts and times leave out that ranking, and the starts that weren't kept. Molecules' shapes and spins were searched with the learned potential OrbMol-v2. DFT relaxed the lowest one or few of each, and its own lowest is given. A lower form may exist.", "crystal": "The bulk crystal is AlF₃ in the space group R-3c, relaxed in r²SCAN+rVV10, with a 5×5×5 mesh of k-points."}, "known_errors": ["This sort of step hasn't been checked against measurements on surfaces.", "A search with twice the effort and another seed led DFT to a form of one of the changed surfaces over 0.1 eV lower in 11 of 46 repeated cases (by up to 1.33 eV). Those repeats were made without any deeper search. On halides, slabs with 1.5 to 2.1 times the atoms changed 12 cases' energies by 0.076 eV on average (2.1% of their mean size), and by at most 0.22. VASP, on the same structures and where it found the same total moments, changed 26 cases' energies by 0.035 eV on average (1.3% of their mean size), and by at most 0.18. A finer k-mesh changed 24 cases' energies by 0.007 eV on average (0.2% of their mean size), and by at most 0.08.", "With two or more ligands on the atom, one search alone can miss a far lower form. ", "Molecules and crystals passed our check of the changes between like cases, against measured or tabulated enthalpies, which include the vibrations that these energies lack. r²SCAN+rVV10's mean errors, with their shares of the enthalpies' mean size, were 0.17 eV (5%) for 19 sublimations of halides, 0.10 eV (9%) for 13 gaseous dimers and adducts, 0.31 eV (33%) for 9 gas reactions that each exchange two to four F for Cl (half of it from InF₃ alone) and 0.33 eV (35%) for 4 reactions that form gaseous acetylacetonates. In the first two groups its values mostly lie above the enthalpies. On r²SCAN+rVV10's structures the four shares were 4, 8, 50 and 52% in HSE06-D3(BJ); 11, 10, 39 and 46% in rev-vdW-DF2; 43, 42, 41 and 53% in RPBE; 4, 5, 35 and 24% in ωB97M-V.", "Energies are electronic ones, extrapolated to no smearing, with no zero-point, thermal or entropy terms and no spin–orbit coupling. They hold for this slab and coverage, and the slab's size wasn't varied for this case.", "These are differences between minima. No barrier was calculated, nor any decomposition of the ligands, and each gas is the one written molecule, though some would condense or form larger ones."], "values": [{"quantity": "energy to take up the last ligand", "definition": "[the surface with 1 CO on its Al atom] + CO → [the surface with 2 CO on its Al atom]", "eV": {"r²SCAN+rVV10": 1.69, "HSE06-D3(BJ)": 1.94, "rev-vdW-DF2": 1.74, "RPBE": 2.41, "ωB97M-V": 1.88}, "agreement": "The 4 methods with dispersion agree on the sign, and span 0.25 eV, or 15% of r²SCAN+rVV10's value. RPBE, without dispersion, has the same sign as r²SCAN+rVV10."}, {"quantity": "energy for the atom to leave with its ligands", "definition": "[the surface with 2 CO on its Al atom] → [the surface without its Al atom and 3 F] + AlF₃(CO)₂", "eV": {"r²SCAN+rVV10": 3.85, "HSE06-D3(BJ)": 3.12, "rev-vdW-DF2": 2.91, "RPBE": 0.55, "ωB97M-V": 3.51}, "agreement": "The 4 methods with dispersion agree on the sign, and span 0.94 eV, or 24% of r²SCAN+rVV10's value. RPBE, without dispersion, has the same sign as r²SCAN+rVV10."}, {"quantity": "energy for the atom to leave as its plain halide", "definition": "[the starting surface] → [the surface without its Al atom and 3 F] + AlF₃", "eV": {"r²SCAN+rVV10": 5.7, "HSE06-D3(BJ)": 5.23, "rev-vdW-DF2": 4.76, "RPBE": 3.24, "ωB97M-V": 5.46}, "agreement": "The 4 methods with dispersion agree on the sign, and span 0.94 eV, or 16% of r²SCAN+rVV10's value. RPBE, without dispersion, has the same sign as r²SCAN+rVV10."}, {"quantity": "energy of the whole removal from this site", "definition": "[the starting surface] + 2 CO → [the surface without its Al atom and 3 F] + AlF₃(CO)₂", "eV": {"r²SCAN+rVV10": 4.52, "HSE06-D3(BJ)": 4.16, "rev-vdW-DF2": 3.77, "RPBE": 2.53, "ωB97M-V": 4.49}, "agreement": "The 4 methods with dispersion agree on the sign, and span 0.75 eV, or 17% of r²SCAN+rVV10's value. RPBE, without dispersion, has the same sign as r²SCAN+rVV10."}, {"quantity": "energy of the vacancy's healing", "definition": "[the surface without its Al atom and 3 F] → [the surface without its Al atom and 3 F, with its other metal atoms free to change sites]", "eV": {"r²SCAN+rVV10": -0.71, "HSE06-D3(BJ)": -0.54, "rev-vdW-DF2": -0.72, "RPBE": -0.78, "ωB97M-V": -0.74}, "agreement": "The 4 methods with dispersion agree on the sign, and span 0.20 eV, or 28% of r²SCAN+rVV10's value. RPBE, without dispersion, has the same sign as r²SCAN+rVV10."}, {"quantity": "energy of the whole removal from the bulk crystal", "definition": "[one Al atom's share of the bulk crystal] + 2 CO → AlF₃(CO)₂", "eV": {"r²SCAN+rVV10": 2.26, "HSE06-D3(BJ)": 2.07, "rev-vdW-DF2": 1.85, "RPBE": 1.1, "ωB97M-V": 2.28}, "agreement": "The 4 methods with dispersion agree on the sign, and span 0.43 eV, or 19% of r²SCAN+rVV10's value. RPBE, without dispersion, has the same sign as r²SCAN+rVV10."}], "notes": ["In the search for the surface with 2 CO on its Al atom, the learned potential met a form 2.54 eV below its own lowest, in which a ligand was no longer bonded to the reacting atom, and which DFT didn't calculate. That form was passed over, so the state may be metastable.", "In r²SCAN+rVV10 the last CO's uptake costs energy. Only forms that hold it on this Al atom were counted, so that state may be a forced one, whose energy includes the cost of opening the site, or a lower form was missed. The bonds that tie the atom to the surface fall from 5 to 4.", "The energies of leaving and removal are to the vacancy at the atom's own site. Adding the energy of healing gives them once its neighbours have moved."], "states": {"about": "All of these are r²SCAN+rVV10's, unless a key names another method. An atom's number is its place in the cell, and a bonded neighbour is any atom within about 1.3 times the sum of the covalent radii. A slab's gap and edges are those of the whole thin slab at its k-points, surface states and underside included, so they aren't the material's own. Where a molecule has no bound empty level, its LUMO is a state of its box. The dipole is the whole cell's, and is positive where its positive end is on top. Numbers differ from state to state. Positions are those of the reacting atom, its ligands and their bonded neighbours, or of the atoms around a vacancy, with the vacuum along +z.", "each": [{"state": "the starting surface", "formula": "Al₄₈F₁₄₄", "bonded_neighbours_Å": {"Al16": "F102 1.73, F103 1.75, F101 1.76, F100 1.76, F104 1.76"}, "bonds_that_tie_it_to_the_surface_Å": {"Al16": [1.73, 1.75, 1.76, 1.76, 1.76]}, "bader_charges_e": {"Al16": 2.66}, "gap_eV": {"r²SCAN+rVV10": 6.76, "HSE06-D3(BJ)": 8.2}, "band_edges_from_the_vacuum_eV": {"r²SCAN+rVV10": {"highest_filled": -10.18, "lowest_empty": -3.42}, "HSE06-D3(BJ)": {"highest_filled": -11.37, "lowest_empty": -3.17}}, "dipole_e_Å": 0.0, "positions_Å": "Al16 10.92 3.88 14.53; F100 12.66 4.09 14.42; F101 10.80 5.52 15.13; F102 10.51 4.20 12.88; F103 9.29 3.56 15.10; F104 11.20 2.14 14.41"}, {"state": "the surface with 1 CO on its Al atom", "formula": "Al₄₈COF₁₄₄", "bonded_neighbours_Å": {"Al16": "F103 1.78, F101 1.78, F100 1.78, F102 1.79, F104 1.79, C193 2.19"}, "bonds_that_tie_it_to_the_surface_Å": {"Al16": [1.78, 1.78, 1.78, 1.79, 1.79]}, "ligands'_bonds_to_metal_atoms_Å": ["CO: C193–Al16 2.19"], "rise_from_its_starting_place_Å": 0.12, "bader_charges_e": {"Al16": 2.65, "C193": 1.13, "sum over the ligands": 0.03}, "gap_eV": {"r²SCAN+rVV10": 6.07, "HSE06-D3(BJ)": 7.86}, "dipole_e_Å": 0.34}, {"state": "the surface with 2 CO on its Al atom", "formula": "Al₄₈C₂O₂F₁₄₄", "other_starts_relaxed_by_dft_lie_higher_by_eV": [1.46, 1.56], "bonded_neighbours_Å": {"Al16": "F178 1.75, F100 1.76, F103 1.76, F102 1.80, C193 2.24, C195 2.34"}, "bonds_that_tie_it_to_the_surface_Å": {"Al16": [1.75, 1.76, 1.76, 1.8]}, "ligands'_bonds_to_metal_atoms_Å": ["CO: C193–Al16 2.24", "CO: C195–Al16 2.34"], "rise_from_its_starting_place_Å": 0.26, "bader_charges_e": {"Al16": 2.63, "C193": 1.09, "C195": 1.13, "sum over the ligands": -0.01}, "gap_eV": {"r²SCAN+rVV10": 5.09, "HSE06-D3(BJ)": 6.79}, "band_edges_from_the_vacuum_eV": {"r²SCAN+rVV10": {"highest_filled": -9.59, "lowest_empty": -4.5}, "HSE06-D3(BJ)": {"highest_filled": -10.78, "lowest_empty": -3.99}}, "dipole_e_Å": 0.6, "positions_Å": "Al16 11.21 3.80 14.79; F100 10.85 5.47 15.21; F102 10.55 4.05 13.13; F103 11.28 2.08 14.43; F178 12.85 4.15 14.28; C193 9.77 3.25 16.42; O194 9.49 2.95 17.46; C195 12.26 3.32 16.83; O196 12.52 2.96 17.86"}, {"state": "CO", "formula": "CO", "bader_charges_e": {"C1": 1.21}}, {"state": "the surface without its Al atom and 3 F", "formula": "Al₄₇F₁₄₁", "other_starts_relaxed_by_dft_lie_higher_by_eV": [0.11, 0.18, 0.31], "bonded_neighbours_Å": {"F100": "Al14 1.70", "F101": "Al17 1.64", "Al35": "F176 1.64, F146 1.74, F91 1.78, F103 1.85, F141 1.87", "Al15": "F174 1.64, F98 1.77, F97 1.80, F99 1.82, F137 1.84", "Al17": "F101 1.64, F60 1.76, F114 1.81, F64 1.83, F102 1.83", "Al44": "F179 1.64, F171 1.72, F166 1.77, F167 1.85, F172 1.88", "F99": "Al43 1.78, Al15 1.82", "Al43": "F170 1.73, F168 1.75, F172 1.76, F169 1.77, F99 1.78"}, "gap_eV": {"r²SCAN+rVV10": 6.02, "HSE06-D3(BJ)": 7.42}, "dipole_e_Å": 0.46, "positions_Å": "Al15 11.12 7.30 14.75; Al17 10.87 0.34 14.80; Al35 7.53 3.87 14.70; Al43 14.56 7.33 14.50; Al44 14.53 3.80 14.86; F99 12.89 7.02 15.03; F100 10.51 4.28 12.85; F101 11.01 1.89 15.33"}, {"state": "AlF₃(CO)₂", "formula": "AlC₂O₂F₃", "bonded_neighbours_Å": {"Al1": "F3 1.66, F2 1.66, F4 1.66, C5 2.25, C7 2.25"}, "bader_charges_e": {"Al1": 2.6, "F2": -0.87, "F3": -0.87, "F4": -0.87, "C5": 1.16, "C7": 1.16}, "homo_lumo_gap_eV": {"r²SCAN+rVV10": 6.07, "HSE06-D3(BJ)": 7.7}, "positions_Å": "Al1 7.78 8.51 9.01; F2 6.64 7.48 8.38; F3 7.34 9.64 10.14; F4 9.36 8.41 8.51; C5 7.35 9.98 7.37; O6 7.14 10.72 6.55; C7 8.21 7.03 10.64; O8 8.42 6.29 11.46"}, {"state": "AlF₃", "formula": "AlF₃", "bonded_neighbours_Å": {"Al1": "F4 1.63, F3 1.63, F2 1.63"}, "bader_charges_e": {"Al1": 2.6, "F4": -0.87}}, {"state": "the surface without its Al atom and 3 F, with its other metal atoms free to change sites", "formula": "Al₄₇F₁₄₁", "other_starts_relaxed_by_dft_lie_higher_by_eV": [0.34, 0.46, 0.76, 0.89], "bonded_neighbours_Å": {"Al44": "F101 1.77, F100 1.78, F99 1.81, F91 1.90, F102 1.93, F142 1.97", "F102": "Al17 1.89, Al44 1.93", "F99": "Al44 1.81, Al15 1.90", "F100": "Al44 1.78, Al14 1.80", "F101": "Al44 1.77, Al35 1.84", "Al35": "F177 1.63, F175 1.81, F104 1.82, F178 1.83, F101 1.84", "Al16": "F136 1.76, F149 1.78, F105 1.80, F178 1.82, F104 1.82, F103 1.83", "Al33": "F171 1.63, F148 1.77, F147 1.80, F172 1.81, F166 1.89"}, "gap_eV": {"r²SCAN+rVV10": 6.68, "HSE06-D3(BJ)": 8.1}, "dipole_e_Å": 0.27}]}, "run_times": ["r²SCAN+rVV10 relaxation in our DFT code, with the learned potential PET-MAD choosing the steps, 15 runs (188 to 196 atoms): 57 to 330 s each on 16 vCPUs (AMD EPYC, AMD EPYC 9755, Intel Xeon, Intel Xeon 6975P-C).", "r²SCAN+rVV10 single point in our DFT code, with a search for lower electronic states, 15 runs (188 to 196 atoms): 75 to 252 s each on 16 vCPUs (AMD EPYC, AMD EPYC 9755, Intel Xeon, Intel Xeon 6975P-C).", "search for low forms with the learned potential PET-MAD and D3(BJ), 5 runs (188 to 196 atoms): 2,787 to 7,490 s each on 16 vCPUs (AMD EPYC).", "search for low forms with the learned potential PET-MAD and D3(BJ), 3 runs (188 to 192 atoms): 2,976 to 3,801 s each on 32 vCPUs (AMD EPYC).", "rev-vdW-DF2 single point in our DFT code, with a search for lower electronic states, 5 runs (188 to 196 atoms): 57 to 189 s each on 16 vCPUs (AMD EPYC, AMD EPYC 9755, Intel Xeon).", "RPBE single point in our DFT code, with a search for lower electronic states, 5 runs (188 to 196 atoms): 40 to 204 s each on 16 vCPUs (AMD EPYC, AMD EPYC 9755, Intel Xeon).", "HSE06-D3(BJ) single point in our DFT code, with a search for lower electronic states, 2 runs (188 to 192 atoms): 16 to 24 s each on one H200.", "ωB97M-V single point in our DFT code, with a search for lower electronic states, 2 runs (188 to 192 atoms): 45 to 52 s each on one H200.", "HSE06-D3(BJ) single point in our DFT code, with a search for lower electronic states, 2 runs (194 to 196 atoms): 601 to 1,415 s each on 16 vCPUs (Intel Xeon).", "ωB97M-V single point in our DFT code, with a search for lower electronic states, 2 runs (194 to 196 atoms): 2,704 to 5,344 s each on 16 vCPUs (Intel Xeon).", "search for a molecule's low forms with the learned potential OrbMol-v2, 3 runs (3 to 8 atoms): 7 to 28 s each on 8 vCPUs (AMD EPYC, Intel Xeon).", "r²SCAN+rVV10 relaxation of a molecule in our DFT code, with the learned potential OrbMol-v2 choosing the steps, 3 runs (2 to 8 atoms): 11 to 94 s each on 16 vCPUs (AMD EPYC, Intel Xeon).", "r²SCAN+rVV10 single point of a molecule in our DFT code, with a search for lower electronic states, 3 runs (2 to 8 atoms): 29 to 48 s each on 8 vCPUs (AMD EPYC).", "rev-vdW-DF2 single point of a molecule in our DFT code, with a search for lower electronic states, 3 runs (2 to 8 atoms): 18 to 24 s each on 8 vCPUs (AMD EPYC).", "RPBE single point of a molecule in our DFT code, with a search for lower electronic states, 3 runs (2 to 8 atoms): 10 to 14 s each on 8 vCPUs (AMD EPYC).", "HSE06-D3(BJ) single point of a molecule in our DFT code, with a search for lower electronic states, 2 runs (2 to 4 atoms): 18 to 20 s each on 8 vCPUs (AMD EPYC).", "ωB97M-V single point of a molecule in our DFT code, with a search for lower electronic states, 2 runs (2 to 4 atoms): 63 to 92 s each on 8 vCPUs (AMD EPYC).", "HSE06-D3(BJ) single point of a molecule in our DFT code, with a search for lower electronic states (8 atoms): 8 s on one H200.", "ωB97M-V single point of a molecule in our DFT code, with a search for lower electronic states (8 atoms): 12 s on one H200.", "HSE06-D3(BJ) single point in our DFT code, with a search for lower electronic states (188 atoms): 29 s on one H100.", "ωB97M-V single point in our DFT code, with a search for lower electronic states (188 atoms): 46 s on one H100.", "r²SCAN+rVV10 single point of the bulk crystal in our DFT code, with a search for lower electronic states (8 atoms): 4 s on 16 vCPUs (AMD EPYC).", "rev-vdW-DF2 single point of the bulk crystal in our DFT code, with a search for lower electronic states (8 atoms): 4 s on 16 vCPUs (AMD EPYC).", "RPBE single point of the bulk crystal in our DFT code, with a search for lower electronic states (8 atoms): 3 s on 16 vCPUs (AMD EPYC).", "HSE06-D3(BJ) single point of the bulk crystal in our DFT code, with a search for lower electronic states (8 atoms): 42 s on 16 vCPUs (AMD EPYC).", "ωB97M-V single point of the bulk crystal in our DFT code, with a search for lower electronic states (8 atoms): 23 s on one H200."]}